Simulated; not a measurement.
{"formula": "Ag2MgGeTe4", "space_group": "I-42m", "property": "second-order optical susceptibility", "method": {"name": "r²SCAN perturbation theory to third order, for the electrons at low frequency with the ions held, on the structure from r²SCAN+rVV10", "program": "The DFT code, with our own scripts for the figures over directions", "known_error": "The error of these figures isn't known, since our tests against measurement counted no such run."}, "notes": ["The response has local fields but no excitons, and keeps r²SCAN's own gap, which is about 0.4 eV on its k-mesh, though a mesh can miss the band edges.", "A direction in square brackets is a lattice vector's.", "If spin–orbit coupling, which this response leaves out, makes the real gap narrower than r²SCAN's is without it, the electrons' response is probably larger, and if it closes or inverts the gap these values don't hold.", "The remaining notes are on the crystal's structure and ground state.", "The ground state's two gaps alone don't show whether spin–orbit coupling has inverted the bands.", "r²SCAN+rVV10 puts Cu's and Ag's filled d levels too high, so such a compound's gap is typically 0.6 to 1.1 eV too narrow, and can close.", "With spin–orbit coupling a gap in r²SCAN+rVV10 is usually too narrow, unless the bands are inverted, so it needn't be nearer the real one than the gap without."], "caution": "Some of these results are doubtful; see the notes after them.", "structure": {"cell": {"a": 6.314, "c": 12.623}, "sites": [["Ag", "4d", 0, 0.5, 0.25], ["Mg", "2a", 0, 0, 0], ["Ge", "2b", 0, 0, 0.5], ["Te", "8i", 0.2353, 0.2353, 0.3769]], "relaxed_in": "r²SCAN+rVV10", "starting_structure": "a calculated one, made by putting other elements into a structure from the Materials Project or the Crystallography Open Database and relaxing it with the learned potential PET-OMat"}, "values": {"powder_d_pm_per_V": null, "largest_d_with_pump_and_harmonic_polarised_alike_pm_per_V": null}, "ground_state": {"method": "r²SCAN+rVV10", "program": "dft", "energy_above_hull_meV_per_atom": 37, "magnetic_order": "none"}, "notes_on_the_results": {"notes": ["This run failed a check, so its figures are only in these notes, as calculated, and aren't given as values. In r²SCAN+rVV10 the least direct gap is only 0.35 eV, under our limit of 0.7 eV, below which a response of third order depends strongly on the gap, and may not be converged.", "d = χ⁽²⁾/2 in pm/V, with x, y and z along a, b and c: d₁₄ = −423, and symmetry gives the rest.", "Kurtz and Perry's root mean square over orientations, as for a powder, is 358 pm/V. With the pump and its harmonic polarised alike, d reaches 489 pm/V, along [221].", "The electrons' refractive index at low frequency is 3.126 for light polarised across c and 3.335 along it. Miller's ratio, the powder's d over the cube of the mean susceptibility of 9.22, is 0.456 pm/V. The run bounds its own numerical error at 0.99 pm/V in an entry of d."]}, "run_times": {"this_property": ["r²SCAN DFPT Raman tensors and χ⁽²⁾ with their ground state (8 atoms, 4×4×4 k-mesh, 7×7×7 k-mesh for the density and further k-points of its own for the field's response): 18 min on 16 vCPUs (AMD EPYC)."]}}